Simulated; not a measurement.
{"formula": "K3ThU2O9", "space_group": "P3m1", "property": "relaxed structure and formation energy", "method": {"name": "r²SCAN+U (U = 1 eV on uranium)", "program": "dft", "known_error": "On oxides and halides of Ce and uranium in our tests, it missed measured formation enthalpies by 0.04 eV per atom on average."}, "notes": ["A learned potential took the relaxation's first steps, and DFT finished it. No distortion of lower symmetry was looked for, except any that an order of spins or orbitals brings, so the crystal may be unstable against one.", "The values with spin–orbit coupling rest on a further run, with no atom moved and the spins started along c. All the others leave it out.", "The hull is built from a list of measured and predicted phases of these elements, in the same method. Most of those were relaxed by a learned potential and then loosely by DFT, which in a few left the potential's cell as it was.", "The energies of the metals with a U, and of O₂, F₂ and Cl₂, each have a shift that is fitted to measured formation enthalpies.", "A label such as K1 counts that element's sites, in the structure's order.", "The formation energy is relative to bcc K, fcc Th, uranium's fitted energy and O₂'s fitted energy.", "Our list of phases has no other structure of this formula, so none was compared.", "The moments on uranium are the spins alone, without the orbital moment, which opposes the spin and is usually as large or larger. The real moments on uranium, and their order, may be quite different, or they may vanish.", "Thorium and uranium have no stable isotopes, so this crystal is radioactive.", "The formation energy isn't corrected for spin–orbit coupling.", "In our tests on UO₂, CeO₂ and CeF₃, the gap in r²SCAN+U was about 1 to 3 eV too narrow (against the measured gaps in Chen and Kaltsoyannis, J. Phys. Chem. C 126, 11426, 2022; Lukens et al., Chemical Science, 2023; and Itoh et al., Journal of Luminescence, 2009).", "With spin–orbit coupling a gap in r²SCAN+U is usually too narrow, so it needn't be nearer the real one than the gap without.", "r²SCAN+U can choose the wrong magnetic order, or give one to a crystal that really has none.", "With a U, an order of the f orbitals can distort a crystal far more than it really does."], "caution": "Some of these results are doubtful; see the notes after them.", "structure": {"cell": {"a": 6.169, "c": 7.564}, "sites": [["K", "1a", 0, 0, 0], ["K", "1b", "1/3", "2/3", 0.3276], ["K", "1c", "2/3", "1/3", 0.6637], ["Th", "1a", 0, 0, 0.4963], ["U", "1b", "1/3", "2/3", 0.8355], ["U", "1c", "2/3", "1/3", 0.1613], ["O", "3d", 0.1756, 0.8244, 0.678], ["O", "3d", 0.4961, 0.5039, 0.9941], ["O", "3d", 0.8273, 0.1727, 0.3217]], "relaxed_in": "r²SCAN+U (U = 1 eV on uranium)", "before_relaxation": {"source": "a calculated one from the Alexandria database", "space_group": "P-3m1", "cell": {"a": 6.2, "c": 7.601}, "sites": [["K", "1a", 0, 0, 0], ["K", "2d", "1/3", "2/3", 0.3313], ["Th", "1b", 0, 0, 0.5], ["U", "2d", "1/3", "2/3", 0.8374], ["O", "3e", 0.5, 0, 0], ["O", "6i", 0.1743, 0.8257, 0.678]]}}, "values": {"formation_energy_eV_per_atom": -3.182, "energy_above_hull_meV_per_atom": 52, "band_gap_eV": 1.37, "gap_is_direct": false, "least_direct_gap_eV": 1.41, "density_g_per_cm3": 6.46, "volume_Å3_per_atom": 16.62, "magnetic_order": "ferromagnetic", "kind_of_order_is_decided_in_this_method": false, "net_moment_μB_per_formula_unit": 1.0, "band_gap_with_spin_orbit_eV": 1.11, "dimensions_of_bonding": 3, "is_polar": false, "nearest_neighbours_Å": {"U–O": 2.06, "Th–O": 2.27, "K–O": 3.05}, "neighbours": {"K1, K2 and K3": "12 O at 3.05 to 3.14 Å [KO₁₂ cuboctahedron]", "Th": "6 O (3 at 2.27 and 3 at 2.33 Å) [ThO₆ octahedron]", "U1": "6 O (3 at 2.06 and 3 at 2.11 Å) [UO₆ octahedron]", "U2": "6 O (3 at 2.10 and 3 at 2.22 Å) [UO₆ octahedron]", "O1 and O3": "1 U at 2.06 to 2.10 Å, 1 Th at 2.27 to 2.33 Å and 4 K at 3.05 to 3.14 Å", "O2": "2 U at 2.11 and 2.22 Å (180° apart) and 4 K (1 at 3.06 and 3 at 3.09 Å)"}, "shortest_distances_of_other_pairs_Å": {"K–U": 3.72, "K–Th": 3.75}, "lowest_mixture_of_other_formulas": [{"formula": "K2UO4", "space_group": "I4/mmm", "share_of_atoms": 0.467, "formation_energy_eV_per_atom": -2.821, "structure_is_from": "the Materials Project"}, {"formula": "KUO3", "space_group": "Pm-3m", "share_of_atoms": 0.333, "formation_energy_eV_per_atom": -3.177, "structure_is_from": "the Materials Project"}, {"formula": "ThO2", "space_group": "Fm-3m", "share_of_atoms": 0.2, "formation_energy_eV_per_atom": -4.293, "structure_is_from": "the Materials Project"}], "energy_above_that_mixture_meV_per_atom": 52}, "notes_on_the_results": {"notes": ["The lowest orders that were compared lie within 1 meV per magnetic atom of each other, so in this method the crystal would order only below about 10 K, if at all, unless other pairs of spins couple more strongly.", "The crystal's structure is within 0.1 Å of space group P-3m1.", "The crystal's relaxation began in space group P-3m1 with 15 atoms in the primitive cell, and didn't keep that symmetry.", "Through its 6 O, Th shares corners with 6 U. Through its 6 O, each U shares corners with 3 Th and 3 U (U–O–U 180°). That count leaves out K.", "The magnetic order is undecided, since the lowest states are too close to rank with confidence.", "Occupations of the f shells' natural orbitals, out of 1 for each spin, with U = 1 eV on uranium: U2, majority 1.00, 0.23, 0.22 × 2, 0.08 × 3 and minority 0.17 × 3, 0.08 × 3, 0.00; U1, 0.29 × 3, 0.13 × 3, 0.00 in both spins. These 5f orbitals are found without spin–orbit coupling, which would mix them, so the real states are combinations of them.", "The electrons with a U may settle in several states, and this is the lowest that a search found in this cell. The orbitals with a U have less symmetry than the starting structure, and the atoms were free to follow.", "The band gap runs from the top of the valence bands at K in the majority spin to the bottom of the conduction bands at A in the other. The least direct gap within one spin lies at L."]}, "run_times": {"relaxation_and_ground_state": ["The learned potential PET-OMat, first guess at the structure, which DFT may not use (15 atoms): 8 s on 4 vCPUs (AMD EPYC).", "r²SCAN+U single point, 11 runs: from 25 s (15 atoms, 36 k-points, spin-polarised) to 1.7 min (15 atoms, 144 k-points, spin-polarised) on 4 vCPUs (Intel Xeon), summing to 10 min.", "r²SCAN+U single point, 3 runs (30 atoms, spin-polarised): from 59 s (18 k-points, light settings) to 2.5 min (72 k-points) on 16 vCPUs (Intel Xeon), summing to 4.7 min.", "r²SCAN+U search for the lowest filling of the orbitals, 3 runs (15 atoms, 18 k-points, spin-polarised, light settings): 33 s to 4.5 min each on 4 vCPUs (Intel Xeon), summing to 9.2 min.", "r²SCAN+U relaxation, 2 runs (15 atoms, spin-polarised): 22 s (36 k-points, 2 steps) and 3.0 min (100 k-points, 8 steps) on 16 vCPUs (Intel Xeon).", "r²SCAN+U single point with band energies, 2 runs (15 atoms, 144 k-points, spin-polarised): 35 s (bands at 18 k-points) and 75 s (bands at 39 k-points) on 16 vCPUs (Intel Xeon).", "r²SCAN+U single point with band energies (15 atoms, 36 k-points, bands at 13 k-points, spin-polarised): 83 s on 4 vCPUs (Intel Xeon).", "r²SCAN+U+SOC single point with band energies, 2 runs (15 atoms, 36 k-points): 91 s (bands at 13 k-points) and 6.4 min (with a search for the band edges over many further k-points) on 16 vCPUs (Intel Xeon).", "Together these used 6.1 vCPU-hours."]}}